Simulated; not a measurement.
{"material": "amorphous Fe₆₃B₁₄Co₁₃Hf₁₀", "nominal_atomic_percent": {"B": 14.0, "Co": 13.0, "Fe": 63.0, "Hf": 10.0}, "how_its_cells_were_made": "The learned potential PET-OMat-S 1.0 cooled 4 melts of about 100 atoms (starting temperature 3900 to 4300 K) at 110 to 120 K/ps, with its pressure corrected to DFT's, to 45% of their starting temperature, and then to 300 K in a few ps. VASP, in r²SCAN at one k-point, with collinear spin from a ferromagnetic start, then relaxed each glass's atoms and volume at 0 K. So fast a quench leaves more disorder than a real glass has, and the composition may really crystallise or unmix.", "cell": "Number 2 of 4. One cell's values scatter about the glass's.", "atoms_in_the_cell": {"B": 15, "Co": 13, "Fe": 64, "Hf": 10}, "structure": {"method": "A learned potential's quench, relaxed in r²SCAN by VASP.", "cubic_cell_side_angstrom": 10.617, "positions_angstrom": {"B": [[4.49, 4.64, 10.41], [10.25, 7.79, 1.09], [9.92, 6.61, 4.88], [4.38, 0.05, 10.57], [5.48, 8.78, 6.84], [7.44, 1.72, 0.28], [7.26, 2.39, 2.14], [9.18, 1.13, 10.52], [8.47, 2.94, 7.66], [0.46, 2.66, 2.21], [2.16, 6.29, 4.14], [10.08, 4.04, 2.28], [6.03, 4.98, 9.66], [7.89, 10.25, 5.39], [1.32, 10.27, 0.32]], "Co": [[0.81, 3.98, 0.5], [7.75, 5.28, 0.08], [3.1, 4.26, 4.4], [3.87, 7.83, 7.61], [10.41, 2.05, 7.31], [9.93, 9.88, 0.58], [9.73, 9.03, 2.83], [9.66, 4.86, 4.03], [3.92, 8.03, 1.69], [10.56, 8.29, 7.79], [7.47, 10.24, 10.44], [5.99, 7.8, 2.73], [8.14, 7.63, 7.38]], "Fe": [[7.3, 4.95, 7.75], [1.29, 8.93, 1.82], [7.31, 3.63, 4.81], [1.34, 4.67, 2.88], [3.55, 9.89, 6.08], [2.58, 2.14, 2.77], [5.62, 9.22, 0.74], [8.56, 1.59, 5.91], [5.88, 6.69, 6.69], [5.95, 5.92, 4.16], [5.25, 4.48, 5.98], [1.57, 0.69, 6.7], [5.75, 0.98, 1.44], [1.96, 0.0, 4.18], [6.84, 8.31, 5.2], [7.91, 5.96, 5.49], [9.68, 10.22, 6.87], [0.46, 0.61, 2.43], [8.46, 0.61, 1.89], [5.84, 1.21, 9.54], [1.84, 6.6, 8.23], [8.34, 1.09, 8.59], [3.14, 8.81, 10.22], [1.56, 2.43, 8.88], [0.73, 8.48, 9.92], [2.5, 4.65, 9.57], [7.02, 1.25, 4.01], [8.9, 9.01, 9.19], [2.08, 9.32, 8.03], [9.16, 8.44, 5.29], [9.68, 0.15, 4.36], [5.84, 10.49, 5.68], [6.06, 3.4, 0.68], [8.25, 7.04, 3.32], [0.36, 6.98, 3.21], [9.31, 3.98, 6.16], [5.8, 5.85, 1.37], [8.07, 7.96, 1.02], [9.95, 6.28, 6.88], [3.43, 4.48, 1.54], [4.45, 5.57, 8.23], [0.7, 1.63, 0.36], [9.56, 5.84, 1.55], [3.37, 6.14, 5.94], [2.58, 0.38, 9.51], [3.67, 1.7, 5.16], [2.68, 8.32, 3.55], [7.64, 4.56, 2.57], [3.85, 6.14, 3.03], [0.09, 0.31, 9.04], [4.13, 6.68, 10.31], [4.93, 3.35, 8.76], [0.48, 4.42, 7.87], [7.37, 3.24, 9.37], [3.82, 1.23, 7.7], [0.98, 5.27, 5.43], [8.93, 3.05, 0.97], [9.1, 2.47, 3.41], [4.53, 7.94, 5.0], [9.78, 3.05, 9.41], [7.22, 9.91, 7.53], [7.46, 9.58, 3.3], [4.89, 9.82, 8.61], [3.0, 0.01, 1.5]], "Hf": [[2.83, 3.65, 6.97], [3.53, 2.37, 0.19], [9.77, 6.2, 9.54], [6.23, 2.19, 6.88], [1.75, 6.52, 0.85], [1.26, 8.17, 5.64], [6.49, 7.47, 9.32], [5.16, 3.25, 3.2], [0.77, 2.53, 4.77], [4.67, 10.26, 3.45]]}}, "density": {"method": "The volume that VASP's r²SCAN gave after the learned potential's quench.", "known_error": "Against 31 measured amorphous metals it was 3% high on average, and its root-mean-square error in a change was 9%.", "g_per_cm3": 8.72}}